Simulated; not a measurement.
{"formula": "C23H34O3", "space_group": "P1", "property": "Bader charges", "method": {"name": "r²SCAN+rVV10, with Bader's analysis of the density", "program": "our DFT code", "known_error": "In our tests on over 100 crystals, our DFT code's and VASP's mean charges of an element differed by 0.01 e in the median, and by about 0.3 e at most, in perchlorates, where our DFT code's match a calculation with all the electrons."}, "notes": ["Sites are numbered by element in the order of the structure's list, and are given only where an element's atoms differ by 0.05 e or more.", "A Bader charge is not an oxidation state: in a salt it's usually smaller, and in an alloy it also counts how the atoms share the space.", "Our own script averages the atoms' charges, and gives any maximum of the density on a bond between two like atoms of a non-metal or metalloid to those atoms.", "The remaining notes are on the crystal's structure and ground state.", "In a crystal of molecules, the gap in r²SCAN+rVV10 was typically 35 to 45% narrower than by G₀W₀ in our tests."], "values": {"mean_charges_e": {"C": 0.11, "H": 0.03, "O": -1.19}, "charges_of_unlike_sites_e": {"C1": 0.02, "C2": -0.03, "C3": -0.05, "C4": 0.01, "C5": 0.0, "C6": -0.01, "C7": 0.06, "C8": 0.01, "C9": 0.03, "C10": 0.0, "C11": 0.44, "C12": -0.03, "C13": 0.03, "C14": 0.01, "C15": 0.04, "C16": 0.07, "C17": 0.02, "C18": 0.01, "C19": 1.57, "C20": 0.54, "C21": -0.07, "C22": -0.06, "C23": -0.03, "H1": 0.0, "H2": 0.02, "H3": 0.0, "H4": -0.01, "H5": 0.04, "H6": 0.02, "H7": 0.02, "H8": 0.02, "H9": 0.05, "H10": -0.03, "H11": -0.01, "H12": 0.02, "H13": 0.06, "H14": -0.02, "H15": 0.02, "H16": 0.0, "H17": 0.0, "H18": 0.0, "H19": -0.01, "H20": 0.03, "H21": -0.01, "H22": 0.02, "H23": 0.02, "H24": 0.01, "H25": 0.0, "H26": 0.01, "H27": -0.01, "H28": 0.01, "H29": 0.0, "H30": -0.01, "H31": 0.61, "H32": 0.02, "H33": 0.08, "H34": 0.0, "O1": -1.17, "O2": -1.15, "O3": -1.25}, "mean_basin_volumes_Å3": {"C": 8.2, "H": 6.6, "O": 16.0}}, "structure": {"cell": {"a": 6.121, "b": 7.938, "c": 10.717, "alpha": 73.05, "beta": 81.6, "gamma": 70.25}, "sites": [["C", "1a", 0, 0, 0], ["C", "1a", 0.0031, 0.3289, 0.6705], ["C", "1a", 0.1944, 0.349, 0.597], ["C", "1a", 0.2496, 0.085, 0.4879], ["C", "1a", 0.2835, 0.5135, 0.5616], ["C", "1a", 0.3253, 0.434, 0.9353], ["C", "1a", 0.3567, 0.2026, 0.5342], ["C", "1a", 0.4291, 0.9706, 0.4041], ["C", "1a", 0.4512, 0.3235, 0.4133], ["C", "1a", 0.4946, 0.4684, 0.4653], ["C", "1a", 0.4972, 0.5323, 0.8656], ["C", "1a", 0.5428, 0.0804, 0.6336], ["C", "1a", 0.5434, 0.0862, 0.2892], ["C", "1a", 0.5927, 0.8962, 0.1301], ["C", "1a", 0.6408, 0.2132, 0.3337], ["C", "1a", 0.7251, 0.967, 0.2059], ["C", "1a", 0.7254, 0.3429, 0.2163], ["C", "1a", 0.7393, 0.8099, 0.0235], ["C", "1a", 0.8436, 0.4689, 0.7313], ["C", "1a", 0.8515, 0.9436, 0.9275], ["C", "1a", 0.8576, 0.2485, 0.1142], ["C", "1a", 0.8604, 0.0823, 0.1078], ["C", "1a", 0.9018, 0.8019, 0.2923], ["H", "1a", 0.0456, 0.7318, 0.2336], ["H", "1a", 0.0782, 0.0987, 0.9316], ["H", "1a", 0.1437, 0.8748, 0.0388], ["H", "1a", 0.1012, 0.1782, 0.4297], ["H", "1a", 0.1459, 0.6379, 0.5169], ["H", "1a", 0.1833, -0.0072, 0.5704], ["H", "1a", 0.1938, 0.5227, 0.9886], ["H", "1a", 0.2376, 0.4048, 0.8662], ["H", "1a", 0.3236, 0.5412, 0.6482], ["H", "1a", 0.303, 0.398, 0.3496], ["H", "1a", 0.3435, 0.8964, 0.3662], ["H", "1a", 0.4128, 0.3042, 1.0037], ["H", "1a", 0.4145, 0.6651, 0.7981], ["H", "1a", 0.4042, 0.18, 0.2237], ["H", "1a", 0.463, -0.0011, 0.7164], ["H", "1a", 0.4454, 1.0128, 0.0856], ["H", "1a", 0.5042, 0.5909, 0.3883], ["H", "1a", 0.5624, 0.8644, 0.4671], ["H", "1a", 0.5176, 0.7958, 0.1991], ["H", "1a", 0.5911, 0.5567, 0.9341], ["H", "1a", 0.5747, 0.4593, 0.1733], ["H", "1a", 0.6133, 0.1641, 0.6711], ["H", "1a", 0.687, 0.9841, 0.5921], ["H", "1a", 0.658, 0.4115, 0.5148], ["H", "1a", 0.6287, 0.7735, 0.971], ["H", "1a", 0.7128, 0.0686, 0.8824], ["H", "1a", 0.7885, 0.1278, 0.3946], ["H", "1a", 0.8226, 0.6987, 0.3528], ["H", "1a", 0.8323, 0.4075, 0.2485], ["H", "1a", 0.875, 0.6815, 0.0656], ["H", "1a", 0.9223, 0.7968, 0.7982], ["H", "1a", 0.9561, 0.3228, 0.0389], ["H", "1a", 0.9611, 0.2014, 0.6877], ["H", "1a", 0.9761, 0.8504, 0.3565], ["O", "1a", -0.0026, 0.866, 0.8289], ["O", "1a", 0.664, 0.4116, 0.7942], ["O", "1a", 0.8619, 0.6187, 0.7287]], "relaxed_in": "r²SCAN+rVV10", "starting_structure": "a measured one from the Crystallography Open Database"}, "ground_state": {"method": "r²SCAN+rVV10", "program": "our DFT code", "energy_above_hull_meV_per_atom": 109, "magnetic_order": "none"}, "notes_on_the_results": {"notes": ["The remaining notes are on the crystal's structure and ground state.", "Its volume ends 7% smaller than in the measured structure from which it began. The calculation leaves out thermal and zero-point expansion."]}, "run_times": {"this_property": ["Our DFT code, r²SCAN+rVV10 single point with Bader charges (60 atoms, 90 k-points): 35 s on 16 vCPUs (AMD EPYC)."]}}